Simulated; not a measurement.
{"formula": "SnSe3", "space_group": "P2_1/m", "property": "plasma frequency and Fermi velocity", "method": {"name": "r²SCAN+rVV10", "program": "The DFT code and BoltzTraP2 26.3.1", "known_error": "In our tests on 28 metals, its plasma frequencies missed the measured ones by 13% in the median and were mostly too high, most of all in the magnets Fe and FeSn, at 1.7 and 2.6 times the measured."}, "notes": ["BoltzTraP2 interpolated the bands from 1947 irreducible k-points. The sums over the Fermi surface are at 300 K, without spin–orbit coupling. The plasma frequency is Drude's, unscreened. All electrons are taken to have one mean free path λ, which isn't calculated. Correlations that make electrons heavier are left out."], "caution": "Some of these results are doubtful; see the notes after them.", "values": {"plasma_frequency_eV": 1.33, "rms_fermi_velocity_1e5_m_per_s": 3.63, "resistivity_times_mean_free_path_1e-16_ohm_m2": 119, "lowest_plasma_frequency_eV": 0.93, "highest_plasma_frequency_eV": 1.53, "resistivity_times_mean_free_path_along_best_axis_1e-16_ohm_m2": 87.7, "resistivity_times_mean_free_path_along_worst_axis_1e-16_ohm_m2": 209}, "structure": {"cell": {"a": 5.82, "b": 4.111, "c": 9.553, "beta": 107.5}, "sites": [["Sn", "2e", 0.2105, 0.25, 0.402], ["Se", "2e", 0.689, 0.25, 0.3891], ["Se", "2e", 0.7128, 0.25, 0.95], ["Se", "2e", 0.9953, 0.25, 0.8378]], "relaxed_in": "r²SCAN+rVV10", "starting_structure": "a calculated one from the Alexandria database"}, "ground_state": {"method": "r²SCAN+rVV10", "program": "dft", "energy_above_hull_meV_per_atom": 153, "magnetic_order": "none"}, "notes_on_the_results": {"notes": ["The plasma frequency is 1.53 eV along b, 1.45 at 3° from a and 0.93 at 3° from the normal to the ab plane, with a root mean square of 1.33.", "The resistivity times λ is 87.7 × 10⁻¹⁶ Ω m² along b, 111 along a and 209 normal to the ab plane, with a harmonic mean of 119.", "In this method it has few carriers, whose number rests on a slight overlap of the bands, so these figures are only rough."]}, "run_times": {"this_property": ["r²SCAN+rVV10 single point with band energies, 7 runs (8 atoms, 224 k-points): from 9 s (bands at 98 k-points) to 38 s (bands at 1,947 k-points) on 16 vCPUs (AMD EPYC), summing to 2.0 min.", "BoltzTraP2, band interpolation and Boltzmann transport, 4 runs (8 atoms, 3 bands): from 2 s (98 irreducible k-points) to 12 s (1,947 irreducible k-points) on 4 vCPUs (AMD EPYC), summing to 20 s.", "Together these used 34 vCPU-minutes."]}}